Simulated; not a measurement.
{"formula": "CaLaPdCu", "space_group": "Amm2", "property": "relaxed structure and formation energy", "method": {"name": "r²SCAN", "program": "dft", "known_error": "On alloys and other crystals with few anions or none in our tests, it missed measured formation enthalpies by 0.05 eV per atom and volumes by 1.5% on average. Its competing phases and elements may have used any of our builds. Put on one zero, their energies agreed within 0.13 meV per atom in nine of ten, but about one magnetic run in fifty ended in another state."}, "notes": ["A learned potential took the relaxation's first steps, and DFT finished it. No distortion of lower symmetry was looked for, except any that an order of spins or orbitals brings, so the crystal may be unstable against one.", "The hull is built from a list of measured and predicted phases of these elements, in the same method. Most of those were relaxed by a learned potential and then loosely by DFT, which in a few left the potential's cell as it was.", "In our tests the cohesive energies of 22 transition metals missed by 0.4 eV per atom on average, and a compound carries its elements' errors in proportion.", "The states at the Fermi level are averaged over about 0.1 eV.", "Our list of phases has no other structure of this formula, so none was compared."], "values": {"formation_energy_eV_per_atom": -0.467, "energy_above_hull_meV_per_atom": 20, "cohesive_energy_eV_per_atom": 3.97, "band_gap_eV": 0.0, "states_at_fermi_level_per_eV_per_atom": 0.69, "unenhanced_sommerfeld_coefficient_mJ_per_K2_per_mol_of_atoms": 1.63, "density_g_per_cm3": 5.91, "volume_Å3_per_atom": 24.53, "magnetic_order": "none", "dimensions_of_bonding": 3, "is_polar": true, "nearest_neighbours_Å": {"Pd–Cu": 2.71, "La–Cu": 3.05, "Ca–Cu": 3.08}, "neighbours": {"Ca": "4 Cu at 3.08 Å, 3 Pd (2 at 3.09 and 1 at 3.17 Å) and 6 La (2 at 3.75 and 4 at 3.88 Å)", "La": "3 Cu (2 at 3.05 and 1 at 3.22 Å), 4 Pd at 3.07 Å and 6 Ca (2 at 3.75 and 4 at 3.88 Å)", "Pd": "2 Cu at 2.71 Å (109° apart), 4 La at 3.07 Å and 3 Ca (2 at 3.09 and 1 at 3.17 Å)", "Cu": "2 Pd at 2.71 Å (109° apart), 3 La (2 at 3.05 and 1 at 3.22 Å) and 4 Ca at 3.08 Å"}, "lowest_mixture_of_other_formulas": [{"formula": "LaCu2", "space_group": "P6/mmm", "share_of_atoms": 0.375, "formation_energy_eV_per_atom": -0.195, "structure_is_from": "the Materials Project"}, {"formula": "Ca7Pd3", "space_group": "Pnma", "share_of_atoms": 0.25, "formation_energy_eV_per_atom": -0.503, "structure_is_by_analogy": true}, {"formula": "LaPd", "space_group": "Cmcm", "share_of_atoms": 0.25, "formation_energy_eV_per_atom": -0.844, "structure_is_from": "the Materials Project"}, {"formula": "Ca3Pd2", "space_group": "R-3", "share_of_atoms": 0.125, "formation_energy_eV_per_atom": -0.621, "structure_is_from": "the Materials Project"}], "energy_above_that_mixture_meV_per_atom": 20}, "structure": {"cell": {"a": 4.4, "b": 4.051, "c": 11.007}, "sites": [["Ca", "2a", 0, 0, 0], ["La", "2b", 0.5, 0, 0.2757], ["Pd", "2a", 0, 0, 0.7123], ["Cu", "2b", 0.5, 0, 0.5686]], "relaxed_in": "r²SCAN", "before_relaxation": {"source": "a calculated one from the Alexandria database", "space_group": "Amm2", "cell": {"a": 4.415, "b": 4.055, "c": 11.118}, "sites": [["Ca", "2a", 0, 0, 0], ["La", "2b", 0.5, 0, 0.2758], ["Pd", "2a", 0, 0, 0.715], ["Cu", "2b", 0.5, 0, 0.5673]]}}, "notes_on_the_results": {"notes": ["The formation energy is relative to fcc Ca, double hcp La, fcc Pd (ferromagnetic in r²SCAN, unlike the real metal; the moments lower that metal by about 10 meV per Pd atom) and fcc Cu.", "No lower state came from starting with parallel or opposed spins."]}, "run_times": {"relaxation_and_ground_state": ["The learned potential PET-MAD, first guess at the structure, which DFT may not use (4 atoms): 11 s on 4 vCPUs (AMD EPYC).", "r²SCAN single point, 8 runs: from 9 s (4 atoms, 320 k-points, light settings) to 31 s (8 atoms, 160 k-points, spin-polarised, light settings) on 4 vCPUs (AMD EPYC), summing to 2.2 min.", "r²SCAN single point, 2 runs (8 atoms, 192 k-points, spin-polarised, light settings): 13 to 16 s each on 16 vCPUs (AMD EPYC).", "r²SCAN relaxation (4 atoms, 420 k-points, 4 steps): 17 s on 4 vCPUs (AMD EPYC).", "r²SCAN relaxation (4 atoms, 2,112 k-points, 5 steps): 21 s on 16 vCPUs (AMD EPYC).", "r²SCAN single point with band energies (4 atoms, 480 k-points, bands at 358 k-points): 20 s on 4 vCPUs (AMD EPYC).", "Together these used 25 vCPU-minutes."]}}